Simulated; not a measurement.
{"material": "LuNiP", "space_group": "P6_3/mmc (194)", "method": "Plane-wave PAW DFT in our DFT code, on a perfect, fully ordered crystal, which may really be disordered, or stable only at another pressure or temperature. The main method, r²SCAN, relaxed it at 0 K within its space group, and searched its primitive cell for a lower electronic or magnetic state. Its Fermi surface is in r²SCAN, PBEsol, LAK (the meta-GGA of Lebeda, Aschebrock and Kümmel), HSE06 and r²SCAN with spin–orbit coupling, all from that structure and any moments, with no further search. Spin–orbit coupling is left out unless it's named. The interpolated bands were cut into sheets at a row of energies, for a thermal mean at 295 K, and Chambers's formula was summed over the electrons' semiclassical orbits on them, without magnetic breakdown. Except in any section on phonons, the scattering isn't calculated. Every state is assumed to have either the same mean free path λ or the same relaxation time, whose size then cancels from the weak-field Hall coefficient. In r²SCAN, PBEsol, LAK, HSE06 and r²SCAN with spin–orbit coupling the sheets are the program's coarser ones, since the run with the usual ones failed. The Hall tensors for assumed scattering in r²SCAN, PBEsol, LAK, HSE06 and r²SCAN with spin–orbit coupling, at 295 K, and any bands' parts of them, come instead from further runs, in which our own code summed the weak-field limit of Chambers's formula over the sheets' triangles, with no orbits. Those sheets were cut at the usual accuracy, though in r²SCAN, PBEsol, LAK, HSE06 and r²SCAN with spin–orbit coupling without the program's optional refinement.", "definitions": "The Hall tensor R is that of E = (R B) × J, and is negative for electrons. Its mean is a third of its trace. The Hall density is 1/|eR|, from that mean, and counts the carriers only for a single round pocket. ρλ is the resistivity times an equal path, and its mean is that of the mean conductivity. The Hall mobility is the size of the mean R over the mean resistivity, so in an anisotropic metal it mixes directions. It's left out where the anisotropy is extreme, or puts it above the mobility for every choice of axes. The ballistic conductance is per area of the named plane. x lies along a, y in the plane of a and b, and z at right angles to both.", "tests": "Our tests, as shares of a Hall tensor's largest component (or of 0.5e-10 m³/C, if that is more), for assumed scattering: in the main method, finer meshes and sheets moved about 4,000 metals' tensors at 0 K by a median 0.3%, about one in 100 by over 10%, and the worst by 56%. Our own sum over the triangles stands in for the orbits where the usual sheets failed, where ρλ differs over tenfold between directions, or where the tensors at 0 and 295 K lie very far apart. In PBEsol, VASP with BoltzTraP2 repeated 131 cells of up to 8 atoms within a median 2.5% for equal paths and 5% for equal times, though a tenth were over about 20% off, and the worst 73%. The finer settings moved the mean transverse magnetoresistance at 100 T nm by a median 0.3% of itself and up to 20%, where it's over 0.001%. HSE06's k-mesh is twice as coarse as the others', and neither it nor the phonons' meshes were tested.", "lab_check": "Our Hall coefficients missed their lab check, which was fixed beforehand for equal paths. In 15 nonmagnetic compounds at room temperature, two of them silicides and none an aluminide, the main method's differed from the measured ones by a median 59%, with one sign wrong, and 5 of 14 elements' signs were wrong too. For equal times the compounds' differed by 57%, with no sign wrong. With the phonons' own scattering they differed by 39%, with no sign wrong, in the 14 that gave a value. Most of the measurements are of films or were read off figures, and three doubtful ones were left out. Other studies of three of our worst misses, which we looked for only afterwards, differ from those used by up to tenfold and lie nearer to ours, so these figures may overstate our errors up to twofold.", "series": ["Crystals in P6_3/mmc with 4 Ni, 4 P and 2+2 X in the primitive cell: Hall coefficients"], "with_the_phonons'_scattering": "Its phonons weren't calculated, so its stability is unchecked too.", "Hall_coefficient_at_295_K_for_assumed_scattering_1e-10_m3_C": {"r²SCAN": {"equal_mean_free_paths": {"field along a": -2.23, "field along c": 8.4, "mean": 1.31}, "equal_relaxation_times": {"field along a": -1.39, "field along c": 9.08, "mean": 2.1}}, "PBEsol": {"equal_mean_free_paths": {"field along a": -2.1, "field along c": 8.0, "mean": 1.27}, "equal_relaxation_times": {"field along a": -1.14, "field along c": 8.91, "mean": 2.21}}, "LAK": {"equal_mean_free_paths": {"field along a": -2.19, "field along c": 8.43, "mean": 1.35}, "equal_relaxation_times": {"field along a": -1.47, "field along c": 8.95, "mean": 2.0}}, "HSE06": {"equal_mean_free_paths": {"field along a": -2.76, "field along c": 8.99, "mean": 1.16}, "equal_relaxation_times": {"field along a": -1.27, "field along c": 11.3, "mean": 2.91}}, "r²SCAN with spin–orbit coupling": {"equal_mean_free_paths": {"field along a": -1.92, "field along c": 7.85, "mean": 1.34}, "equal_relaxation_times": {"field along a": -1.55, "field along c": 8.3, "mean": 1.73}}}, "its_mean_for_equal_paths": {"sign": "All 5 methods with a value have it positive, though they share that assumption.", "range_across_methods_1e-10_m3_C": 0.19, "as_percent_of_their_mean_size": 15.0}, "from_that_mean": {"r²SCAN": {"sign": "as of holes", "Hall_density_1e22_per_cm3": 4.75, "Hall_density_per_atom": 0.755, "Hall_mobility_for_each_nm_of_path_cm2_V_s": 0.803}, "PBEsol": {"sign": "as of holes", "Hall_density_1e22_per_cm3": 4.92, "Hall_density_per_atom": 0.78, "Hall_mobility_for_each_nm_of_path_cm2_V_s": 0.784}, "LAK": {"sign": "as of holes", "Hall_density_1e22_per_cm3": 4.61, "Hall_density_per_atom": 0.732, "Hall_mobility_for_each_nm_of_path_cm2_V_s": 0.835}, "HSE06": {"sign": "as of holes", "Hall_density_1e22_per_cm3": 5.39, "Hall_density_per_atom": 0.855, "Hall_mobility_for_each_nm_of_path_cm2_V_s": 0.627}, "r²SCAN with spin–orbit coupling": {"sign": "as of holes", "Hall_density_1e22_per_cm3": 4.67, "Hall_density_per_atom": 0.741, "Hall_mobility_for_each_nm_of_path_cm2_V_s": 0.8}}, "by_band_in_r²SCAN_for_equal_paths": {"about": "The bands near the Fermi level, upwards in energy, but for those with next to no part. Two that a screw axis sticks together on a face of the zone count as one.", "bands": [{"percent_of_the_conductivity": 5.1, "part_of_the_mean_Hall_coefficient_1e-10_m3_C": 0.774}, {"percent_of_the_conductivity": 11.8, "part_of_the_mean_Hall_coefficient_1e-10_m3_C": 0.807}, {"percent_of_the_conductivity": 14.8, "part_of_the_mean_Hall_coefficient_1e-10_m3_C": 0.736}, {"percent_of_the_conductivity": 18.3, "part_of_the_mean_Hall_coefficient_1e-10_m3_C": 0.713}, {"percent_of_the_conductivity": 50.0, "part_of_the_mean_Hall_coefficient_1e-10_m3_C": -1.72}]}, "magnetoresistance": {"about": "The rise of the resistivity in a field, in % and to no finer than 0.001, for equal paths. It depends only on the field times the path. A mean is over fields and currents along x, y and z. These values have no lab check.", "transverse_mean": {"r²SCAN": {"100 T nm": 0.41, "1000 T nm": 12.0}, "PBEsol": {"100 T nm": 0.46, "1000 T nm": 13.0}, "LAK": {"100 T nm": 0.39, "1000 T nm": 12.0}, "HSE06": {"100 T nm": 0.61, "1000 T nm": 17.0}, "r²SCAN with spin–orbit coupling": {"100 T nm": 1.4, "1000 T nm": 33.0}}, "longitudinal_mean": {"r²SCAN": {"100 T nm": 0.11, "1000 T nm": 3.6}, "PBEsol": {"100 T nm": 0.13, "1000 T nm": 3.9}, "LAK": {"100 T nm": 0.11, "1000 T nm": 3.4}, "HSE06": {"100 T nm": 0.11, "1000 T nm": 3.9}, "r²SCAN with spin–orbit coupling": {"100 T nm": 0.097, "1000 T nm": 2.6}}, "in_r²SCAN_at_100_T_nm": {"field along x": {"current along x": 0.12, "current along y": 0.24, "current along z": 0.7}, "field along y": {"current along x": 0.24, "current along y": 0.12, "current along z": 0.7}, "field along z": {"current along x": 0.3, "current along y": 0.29, "current along z": 0.092}}}, "Fermi_surface": {"r²SCAN": {"rho_lambda_1e-16_ohm_m2": {"along a": 16.5, "along c": 16.1, "mean": 16.3}, "mean_speed_1e5_m_s": 5.17, "ballistic_conductance_1e15_S_m2": {"(0001)": 0.43, "(10-10)": 0.453, "(11-20)": 0.449, "(10-11)": 0.453}}, "PBEsol": {"rho_lambda_1e-16_ohm_m2": {"along a": 16.4, "along c": 15.8, "mean": 16.2}, "mean_speed_1e5_m_s": 4.92, "ballistic_conductance_1e15_S_m2": {"(0001)": 0.44, "(10-10)": 0.457, "(11-20)": 0.455, "(10-11)": 0.457}}, "LAK": {"rho_lambda_1e-16_ohm_m2": {"along a": 16.4, "along c": 15.9, "mean": 16.2}, "mean_speed_1e5_m_s": 5.25, "ballistic_conductance_1e15_S_m2": {"(0001)": 0.433, "(10-10)": 0.454, "(11-20)": 0.451, "(10-11)": 0.455}}, "HSE06": {"rho_lambda_1e-16_ohm_m2": {"along a": 19.4, "along c": 16.9, "mean": 18.5}, "mean_speed_1e5_m_s": 6.27, "ballistic_conductance_1e15_S_m2": {"(0001)": 0.407, "(10-10)": 0.393, "(11-20)": 0.388, "(10-11)": 0.394}}, "r²SCAN with spin–orbit coupling": {"rho_lambda_1e-16_ohm_m2": {"along a": 16.4, "along c": 17.4, "mean": 16.7}, "mean_speed_1e5_m_s": 4.99, "ballistic_conductance_1e15_S_m2": {"(0001)": 0.398, "(10-10)": 0.449, "(11-20)": 0.446, "(10-11)": 0.448}}}, "at_0_K": {"Hall_coefficient_1e-10_m3_C": {"r²SCAN": {"equal_mean_free_paths": {"field along a": -2.29, "field along c": 8.69, "mean": 1.37}, "equal_relaxation_times": {"field along a": -1.36, "field along c": 9.02, "mean": 2.1}}}, "largest_change_of_a_component_with_finer_meshes_and_sheets_in_r²SCAN": {"equal_mean_free_paths": {"1e-10_m3_C": 0.008, "percent_of_the_largest_component": 0.1}, "equal_relaxation_times": {"1e-10_m3_C": 0.023, "percent_of_the_largest_component": 0.3}}}, "copper_calculated_likewise": {"Hall_coefficient_at_295_K_1e-10_m3_C": {"with_the_phonons'_scattering": {"r²SCAN": -0.399, "PBEsol": -0.389, "RPBE": -0.477}, "equal_mean_free_paths": {"r²SCAN": -0.357, "PBEsol": -0.358, "LAK": -0.35, "HSE06": -0.375}, "equal_relaxation_times": {"r²SCAN": -0.452, "PBEsol": -0.453, "LAK": -0.444, "HSE06": -0.472}}, "transverse_magnetoresistance_at_100_T_nm_percent": {"r²SCAN": 0.027, "PBEsol": 0.027, "LAK": 0.027, "HSE06": 0.028}}, "structure_in_r²SCAN": {"conventional_cell": {"lengths_A": [3.8275, 3.8275, 15.0137], "angles_deg": [90.0, 90.0, 120.0]}, "primitive_vectors_A": [[3.8275, 0.0, 0.0], [-1.9138, 3.3147, 0.0], [0.0, 0.0, 15.0137]], "fractional_sites": [["Lu", 0.0, 0.0, 0.0], ["Lu", 0.0, 0.0, 0.5], ["Lu", 0.0, 0.0, 0.25], ["Lu", 0.0, 0.0, 0.75], ["Ni", 0.3333, 0.6667, 0.1301], ["Ni", 0.6667, 0.3333, 0.6301], ["Ni", 0.6667, 0.3333, 0.8699], ["Ni", 0.3333, 0.6667, 0.3699], ["P", 0.3333, 0.6667, 0.6218], ["P", 0.6667, 0.3333, 0.1218], ["P", 0.6667, 0.3333, 0.3782], ["P", 0.3333, 0.6667, 0.8782]]}, "run_times": ["r²SCAN relaxation of the crystal, with a search for lower electronic states, in our DFT code (12 atoms): 90 s on 32 vCPUs (AMD EPYC).", "r²SCAN Fermi sheets at 295 K, with their orbits in a magnetic field, in our DFT code, in which at least one calculation stopped for want of memory: 181 s on 16 vCPUs (Intel Xeon).", "r²SCAN Fermi sheets at 295 K, with their orbits in a magnetic field, in our DFT code (12 atoms): 54 s on 16 vCPUs (Intel Xeon).", "r²SCAN Fermi sheets at 0 K, with their orbits in a magnetic field, in our DFT code, 2 runs (12 atoms): 57 to 81 s each on 16 vCPUs (Intel Xeon).", "PBEsol Fermi sheets at 295 K, with their orbits in a magnetic field, in our DFT code, in which at least one calculation stopped for want of memory: 316 s on 16 vCPUs (Intel Xeon).", "PBEsol Fermi sheets at 295 K, with their orbits in a magnetic field, in our DFT code (12 atoms): 64 s on 16 vCPUs (AMD EPYC 9755).", "LAK Fermi sheets at 295 K, with their orbits in a magnetic field, in our DFT code, in which at least one calculation stopped for want of memory: 275 s on 16 vCPUs (Intel Xeon).", "LAK Fermi sheets at 295 K, with their orbits in a magnetic field, in our DFT code (12 atoms): 43 s on 16 vCPUs (AMD EPYC).", "HSE06 Fermi sheets at 295 K, with their orbits in a magnetic field, in our DFT code, in which at least one calculation stopped for want of memory: 337 s on 16 vCPUs (Intel Xeon).", "HSE06 Fermi sheets at 295 K, with their orbits in a magnetic field, in our DFT code (12 atoms): 133 s on 16 vCPUs (Intel Xeon).", "r²SCAN with spin–orbit coupling Fermi sheets at 295 K, with their orbits in a magnetic field, in our DFT code, in which at least one calculation stopped for want of memory: 426 s on 16 vCPUs (Intel Xeon).", "r²SCAN with spin–orbit coupling Fermi sheets at 295 K, with their orbits in a magnetic field, in our DFT code (12 atoms): 116 s on 16 vCPUs (Intel Xeon).", "r²SCAN Fermi sheets at 295 K, for the sum over their triangles, in our DFT code (12 atoms): 59 s on 16 vCPUs (Intel Xeon).", "PBEsol Fermi sheets at 295 K, for the sum over their triangles, in our DFT code (12 atoms): 46 s on 16 vCPUs (AMD EPYC).", "LAK Fermi sheets at 295 K, for the sum over their triangles, in our DFT code (12 atoms): 48 s on 16 vCPUs (Intel Xeon).", "HSE06 Fermi sheets at 295 K, for the sum over their triangles, in our DFT code (12 atoms): 111 s on 16 vCPUs (AMD EPYC).", "r²SCAN with spin–orbit coupling Fermi sheets at 295 K, for the sum over their triangles, in our DFT code (12 atoms): 126 s on 16 vCPUs (Intel Xeon)."]}